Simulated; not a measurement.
{"material": "amorphous Sb₂₇Se₃₈Te₃₅", "family": "infrared chalcogenide glasses", "design": {"base": "Sb", "second": "Se", "second_percent": 38, "third": "Te", "third_percent": 35, "fourth": null, "fourth_percent": 0}, "nominal_atomic_percent": {"Sb": 27.0, "Se": 38.0, "Te": 35.0}, "method": "A learned potential (a NEP) made 4 melts of about 100 atoms at 1400 K. The DFT code then cooled them on r²SCAN+rVV10's own forces, from 1200 to 300 K at 14 K/ps under 0.3 GPa, at Γ, with large-core PAW datasets, a cutoff of 300 eV, a smearing of 0.15 eV, steps of 10 fs and a loose convergence of the electrons. It then relaxed the atoms and the volume at 0 K, with its usual datasets. The load was chosen to bring six trial glasses near their measured densities when a learned potential cooled them. So fast a quench leaves more disorder than a real glass has, and the composition may really crystallise or unmix. The DFT code calculated the cells in r²SCAN+rVV10 at Γ, without spin. A cell counts as relaxed if no force is over 0.15 eV/Å. A learned potential proposes how the ions follow a strain or a field, and directions in which it slides are pinned. That can leave one cell's modulus a fifth too high. The moduli are Voigt's averages, an upper bound. Neighbours are counted within 0.4 Å of the sum of their covalent radii but not across four-membered rings, and their means are over the atoms. The mean bond length averages each kind of bond's median. The formation energy is from the elements' crystals, in the same build and at the same cutoff but on their own k-meshes, with no correction. The electrons' responses are plain r²SCAN's. ε∞ and the Born charges are by perturbation theory, on a shifted 2×2×2 mesh. The spectrum is the DFT code's, of independent electrons on a 2×2×2 mesh, with the empty bands raised by HSE06's shift. Tauc's line is fitted where α is 100,000 to 400,000 per cm. The index is at 1550 nm, from that spectrum alone. The index leaves out the defects' absorption, below the Tauc gap or under 0.25 eV in r²SCAN. From that cut up to the foot of the range of Tauc's fit, or to 0.2 eV above the cut if that is higher, ε₂ is capped by a curve of Tauc's form, (1 − cut/E)², which is scaled to meet the spectrum there, so that ε₂ falls to zero with no step. That shape is a choice. The index's standard error holds the cut and the cap still. A nearly gapless cell's index can be a fifth from the others'. In plain r²SCAN the mean gap of the cells is 0.91 eV at Γ, but 0.75 eV on the spectrum's mesh, so a gap at Γ can overstate a cell's band gap.", "check_against_measurements": "None of these values has been checked against measurements.", "density_g_per_cm3": {"mean": 5.339, "standard_error": 0.041, "cells": 4}, "youngs_modulus_gpa": null, "refractive_index": {"mean": 3.637, "standard_error": 0.048, "cells": 4}, "static_dielectric_constant": {"mean": 28.383, "standard_error": 1.541, "cells": 4}, "tauc_gap_ev": {"mean": 1.055, "standard_error": 0.025, "cells": 4}, "mean_coordination": {"mean": 2.425, "standard_error": 0.021, "cells": 4}, "mean_bond_length_angstrom": {"mean": 2.696, "standard_error": 0.008, "cells": 4}, "formation_energy_ev_per_atom": {"mean": -0.058, "standard_error": 0.003, "cells": 4}, "reuss_lower_bound_on_youngs_modulus_gpa": null, "neighbours": {"Sb": {"Se": {"number": 2.333, "median_distance_angstrom": 2.628}, "Te": {"number": 0.843, "median_distance_angstrom": 2.868}}, "Se": {"Sb": {"number": 1.658, "median_distance_angstrom": 2.628}, "Te": {"number": 0.428, "median_distance_angstrom": 2.592}}, "Te": {"Sb": {"number": 0.65, "median_distance_angstrom": 2.868}, "Se": {"number": 0.464, "median_distance_angstrom": 2.592}, "Te": {"number": 1.1, "median_distance_angstrom": 2.803}}}, "spectrum": {"note": "Near and below the gap it includes the defect states that so fast a quench leaves. There one cell's transition can dominate, and so coarse a mesh can exaggerate it.", "photon_energy_ev": [0.1, 0.6, 1.1, 1.6, 2.1, 2.6, 3.1, 3.6, 4.1], "epsilon_2": [0.0, 0.0, 0.197, 5.37, 11.438, 15.207, 15.945, 14.184, 11.962]}, "each_cells_hse06_gap_between_levels_at_gamma_ev": [1.307, 1.192, 1.247, 1.229], "hse06_shift_of_the_spectrum_ev": 0.361, "each_cells_refractive_index": [3.551, 3.647, 3.581, 3.767], "notes_on_the_results": {"why_null": "Values of youngs_modulus_gpa and reuss_lower_bound_on_youngs_modulus_gpa that aren't known to be sound are left out.", "remarks": ["HSE06's highest filled and lowest empty levels at Γ may be a defect's.", "HSE06's shift is how much further apart it puts the six levels on each side of the gap, on average, than r²SCAN does.", "Tauc's line is fitted to the cells' mean r²SCAN spectrum of independent electrons, raised by HSE06's shift, where α is 100,000 to 400,000 cm⁻¹.", "The cells that have a spectrum have a mean density of 5.339 g/cm³.", "The index depends on the place and the shape of its cut. With a linear ramp from 0.2 eV below the cut to 0.2 eV above it, in place of the cap, it would be 3.642."]}, "run_times": ["melt and quench on a learned NEP in LAMMPS, and an anneal on PET-MAD-S 1.6, of which only 4 hot melts are used here, 6 runs (97 to 103 atoms): 1,149 to 1,258 s each on 4 vCPUs (AMD EPYC).", "r²SCAN+rVV10 dynamics in the DFT code, for one of a quench's four stages, 16 runs (97 to 103 atoms): 192 to 333 s each on one H100.", "r²SCAN+rVV10 relaxation, 4 runs (97 to 103 atoms): 354 to 812 s each on 8 vCPUs (Intel Xeon).", "r²SCAN optical spectrum and HSE06 levels in the DFT code, 4 runs (97 to 103 atoms): 133 to 962 s each on 16 vCPUs (AMD EPYC, Intel Xeon).", "r²SCAN+rVV10 elastic constants in the DFT code, with the ions' moves proposed by the learned potential PET-MAD-S 1.6, 4 runs (97 to 103 atoms): 232 to 401 s each on 16 vCPUs (AMD EPYC, Intel Xeon).", "r²SCAN response to a field in the DFT code, 4 runs (97 to 103 atoms): 24 to 29 s each on one H100.", "r²SCAN+rVV10 force constants in the DFT code, along moves proposed by the learned potential PET-MAD-S 1.6, 4 runs (97 to 103 atoms): 155 to 253 s each on 16 vCPUs (AMD EPYC, Intel Xeon)."]}